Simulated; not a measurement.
{"material": "Nb₅Si₃ on AlGaSb₂(001)", "family": "metallic compounds on III–V and II–VI semiconductors", "design": {"semiconductor": "AlGaSb2", "face": "(001)", "contact": "Nb5Si3"}, "name": "Nb₅Si₃ on AlGaSb₂(001)", "semiconductor": "AlGaSb2", "semiconductor_face": "(001)", "contact": "Nb5Si3", "contact_structure": "relaxed from COD 1528784", "contact_space_group": "I4/mcm", "spin": "none, so any magnetic order is left out", "terminating_element": null, "segregated_element": null, "method": "Periodic cells of alternating semiconductor and contact, each with two interfaces and its own orientation of the contact, which takes the strain. The learned potential PET-MAD chose each cell's endings and arrangement. Our DFT code then relaxed all but the semiconductor's middle in r²SCAN (PAW, 480 eV). A barrier joins r²SCAN's Fermi level to the bulk's HSE06 band edges through the electrostatic potential in that middle, with spin–orbit coupling in the valence edge. It and the interface energy are means of the cell's two interfaces. The interface energy is against the bulk semiconductor and the strained contact, whose strain energy is the learned potential's, at the chemical potentials given, which are in the middle of any range that is left free, and against the pure element for any added atoms. That with no reservoir has each cell at the potentials that favour it least, of those that the two crystals allow with the difference between the two mixed elements held as given. A relaxation has settled once its forces are under 0.12 eV/Å and the next step promises under 0.03 eV, or once they are under 0.35 eV/Å and two steps have gained under 0.03 eV.", "check_against_measurements": {"summary": "This method failed its comparison with measurements on such contacts. Against 47 published barriers of cleanly laid contacts on III–V crystals, nearly all pure metals and two on an antimony-covered face, it was 0.30 eV off (root mean square), and 0.19 eV too low on average. The difference between two contacts on one crystal was 0.22 eV off, which is worse than the 0.17 eV of predicting none, though the difference between two semiconductors under one metal did beat that. These compounds, the ordered alloys and interface energies are unchecked. So these values are this method's, and aren't known to be a real contact's.", "properties": {}}, "notes": ["with one cell, the barrier is that of the arrangement found, and another search could give a different one", "every interface is clean and at 0 K; the search lets the outer 3 to 4 Å of each crystal mix, which for a reactive metal can take up most or all of the contact, as that may be only 11 Å thick", "the search is short and can miss the lowest arrangement, and the barriers have no image lowering or band bending", "the k-mesh is shifted to leave out the zone's centre, so states at a band's very edge aren't sampled; a negative barrier means that the Fermi level lies in the band, and its size is rough", "VASP supplied the band edges' small steps from the k-mesh to the true extrema, and the spin–orbit shift", "the two mixed elements' chemical potentials differ as the energies of formation of AlSb and GaSb do, or as nearly as the contact allows", "AlGaSb₂ is an ordered crystal, which stands for the alloy with equal parts", "a parent compound's calculated gap is 0.2 to 0.4 eV too narrow, so this crystal's is probably narrower than the real alloy's"], "caution": "Some of these results are doubtful; see the notes after them.", "electron_barrier_eV": 0.62, "hole_barrier_eV": 0.23, "hse06_band_gap_eV": 0.85, "interface_energy_J_per_m2": 0.82, "interface_energy_with_no_reservoir_J_per_m2": 1.17, "values_are": "means over the cells", "cells_without_a_result": 0, "barrier_standard_error_eV": 0.24, "barrier_standard_error_is": "from the difference between a cell's two interfaces", "chemical_potentials_against_the_elements_eV": {"Al": -0.3, "Ga": -0.23, "Sb": -0.23, "Nb": -0.59, "Si": -0.98}, "cells": [{"contact_face": "(001)", "contact_strains_percent": [4.6, 4.6], "area_angstrom2": 95.0, "formula": "Al21Ga22Nb60Sb44Si32", "electron_barrier_eV": 0.62, "hole_barrier_eV": 0.23, "interface_energy_J_per_m2": 0.82, "rough_electron_barriers_at_the_semiconductors_upper_and_lower_faces_from_the_field_in_its_middle_eV": [0.86, 0.37], "k_mesh": [4, 4, 1], "largest_force_eV_per_angstrom": 0.047, "relaxation_settled": true, "thickest_mixed_layer_angstrom": 0.0, "contact_atoms": 92, "contact_atoms_over_3.6_angstrom_from_the_semiconductors": 68, "structure_from_the_learned_potential": {"lattice_angstrom": [[4.358, 8.716, 0.0], [-8.716, 4.358, 0.0], [2.569, -1.827, 42.711]], "species": ["Si", "Si", "Nb", "Si", "Nb", "Si", "Nb", "Si", "Nb", "Si", "Si", "Si", "Nb", "Nb", "Nb", "Nb", "Nb", "Nb", "Nb", "Nb", "Ga", "Al", "Sb", "Sb", "Al", "Sb", "Sb", "Sb", "Al", "Al", "Al", "Al", "Sb", "Sb", "Sb", "Sb", "Sb", "Ga", "Ga", "Ga", "Ga", "Ga", "Sb", "Sb", "Sb", "Sb", "Sb", "Al", "Al", "Al", "Al", "Al", "Sb", "Sb", "Sb", "Sb", "Sb", "Ga", "Ga", "Ga", "Ga", "Ga", "Sb", "Sb", "Sb", "Sb", "Sb", "Al", "Al", "Al", "Al", "Al", "Sb", "Sb", "Sb", "Sb", "Sb", "Ga", "Ga", "Ga", "Ga", "Ga", "Sb", "Sb", "Sb", "Sb", "Sb", "Al", "Al", "Al", "Al", "Al", "Sb", "Sb", "Sb", "Sb", "Sb", "Ga", "Ga", "Sb", "Sb", "Ga", "Ga", "Sb", "Sb", "Ga", "Ga", "Nb", "Nb", "Nb", "Nb", "Nb", "Nb", "Nb", "Nb", "Si", "Nb", "Si", "Si", "Si", "Nb", "Si", "Si", "Si", "Nb", "Nb", "Si", "Nb", "Nb", "Nb", "Nb", "Nb", "Nb", "Nb", "Nb", "Si", "Si", "Si", "Si", "Nb", "Nb", "Nb", "Nb", "Nb", "Nb", "Nb", "Nb", "Si", "Si", "Si", "Si", "Nb", "Nb", "Si", "Si", "Nb", "Nb", "Si", "Si", "Nb", "Nb", "Nb", "Nb", "Nb", "Nb", "Nb", "Nb", "Si", "Si", "Si", "Si", "Nb", "Nb", "Nb", "Nb", "Nb", "Nb", "Nb", "Nb"], "cartesian_positions_angstrom": [[-4.511, 2.357, -15.859], [2.522, 8.366, -15.85], [-0.192, 8.373, -15.839], [-6.72, 3.473, -15.852], [-4.549, 10.542, -15.836], [-2.906, 8.37, -15.812], [-6.706, 6.194, -15.794], [2.011, 4.558, -15.79], [-2.343, 3.992, -15.746], [-0.726, 1.834, -15.751], [-0.21, 5.654, -15.717], [-3.987, 6.151, -15.714], [-8.532, 4.287, -14.186], [-2.005, 10.187, -14.176], [-4.857, 4.249, -14.126], [0.261, 3.618, -14.102], [1.632, 6.661, -14.104], [-4.923, 8.04, -14.084], [-2.808, 1.443, -14.109], [-1.993, 6.622, -14.007], [-0.193, 8.377, -13.058], [-4.519, 10.616, -13.036], [-6.698, 5.873, -12.817], [-2.305, 4.039, -12.666], [-0.471, 11.02, -12.087], [1.889, 4.7, -11.992], [2.775, 8.615, -11.994], [-2.9, 8.694, -11.921], [-2.028, 6.353, -11.035], [-2.084, 2.23, -10.641], [-6.445, 6.9, -10.438], [2.297, 6.673, -10.224], [-0.053, 10.903, -9.374], [-4.155, 6.489, -9.24], [-3.999, 10.863, -9.294], [-0.096, 6.554, -9.181], [0.055, 2.179, -9.085], [-4.373, 4.334, -7.725], [-4.326, 8.749, -7.725], [0.004, -0.133, -7.684], [-0.01, 4.387, -7.628], [-0.034, 8.762, -7.707], [-6.537, 4.358, -6.152], [2.179, 4.358, -6.152], [2.179, 8.716, -6.152], [-2.179, 4.358, -6.152], [-2.179, 8.716, -6.152], [-2.179, 10.896, -4.608], [-6.537, 6.537, -4.608], [2.179, 6.537, -4.608], [-2.179, 2.179, -4.608], [-2.179, 6.537, -4.608], [-4.358, 2.179, -3.064], [-4.358, 6.537, -3.064], [-4.358, 10.896, -3.064], [0.0, 2.179, -3.064], [0.0, 6.537, -3.064], [-4.358, 4.358, -1.532], [-4.358, 8.716, -1.532], [0.0, 0.0, -1.532], [0.0, 4.358, -1.532], [0.0, 8.716, -1.532], [-6.537, 4.358, 0.0], [2.179, 4.358, 0.0], [2.179, 8.716, 0.0], [-2.179, 4.358, 0.0], [-2.179, 8.716, 0.0], [-2.179, 10.896, 1.544], [-6.537, 6.537, 1.544], [2.179, 6.537, 1.544], [-2.179, 2.179, 1.544], [-2.179, 6.537, 1.544], [-4.358, 2.179, 3.088], [-4.358, 6.537, 3.088], [-4.358, 10.896, 3.088], [0.0, 2.179, 3.088], [0.0, 6.537, 3.088], [-4.358, 4.358, 4.62], [-4.358, 8.716, 4.62], [0.0, 0.0, 4.62], [0.0, 4.358, 4.62], [0.0, 8.716, 4.62], [-6.537, 4.358, 6.152], [2.179, 4.358, 6.152], [2.179, 8.716, 6.152], [-2.179, 4.358, 6.152], [-2.179, 8.716, 6.152], [-2.261, 10.871, 7.684], [-6.564, 6.584, 7.833], [2.252, 6.547, 7.687], [-2.163, 2.14, 7.738], [-2.271, 6.549, 7.664], [-0.03, 7.185, 9.037], [-0.028, 10.159, 9.096], [-4.344, 11.078, 9.281], [-4.295, 6.148, 9.295], [-0.166, 2.507, 9.453], [-4.112, 8.63, 10.202], [-1.407, 4.116, 11.458], [-6.895, 4.199, 11.496], [-6.379, 8.018, 11.608], [-0.296, 6.536, 11.581], [0.373, 10.457, 11.689], [-2.1, 8.779, 12.268], [2.476, 6.763, 12.364], [0.029, 2.036, 12.421], [-4.16, 4.446, 12.542], [-2.348, 2.614, 13.64], [-2.308, 6.125, 13.634], [0.568, 4.695, 13.648], [-6.036, 6.129, 13.687], [-4.599, 9.13, 13.681], [-1.572, 11.294, 13.697], [0.522, 8.375, 13.687], [-4.474, 12.786, 13.743], [-4.147, 7.075, 15.289], [-1.984, 8.717, 15.32], [-3.617, 10.893, 15.344], [2.389, 9.284, 15.347], [-0.342, 6.56, 15.344], [2.368, 6.551, 15.363], [-1.434, 4.345, 15.364], [0.181, 10.376, 15.377], [-6.36, 8.186, 15.373], [0.214, 2.187, 15.379], [-4.146, 4.363, 15.391], [-6.858, 4.376, 15.423], [-4.495, 9.091, 17.062], [-2.326, 2.562, 17.08], [-2.361, 6.202, 17.052], [-4.539, 12.722, 17.084], [0.559, 8.339, 17.066], [-5.957, 6.182, 17.092], [-1.605, 11.246, 17.096], [0.575, 4.723, 17.078], [2.388, 6.54, 18.24], [-4.146, 4.368, 18.253], [-1.975, 8.712, 18.241], [0.208, 2.182, 18.255], [2.754, 9.076, 19.418], [-3.776, 6.908, 19.414], [-6.7, 8.368, 19.416], [-0.167, 10.536, 19.418], [-3.788, 10.52, 19.414], [-1.61, 3.992, 19.418], [-0.153, 6.916, 19.415], [-6.685, 4.735, 19.419], [-4.176, 12.546, 21.136], [-1.999, 6.009, 21.136], [0.232, 4.893, 21.135], [-1.949, 11.432, 21.139], [2.386, 6.541, 21.138], [-4.152, 4.363, 21.136], [0.737, 8.693, 21.14], [-5.798, 6.516, 21.136], [-1.974, 8.72, 21.143], [0.207, 2.183, 21.134], [-4.686, 8.741, 21.14], [-2.505, 2.209, 21.138], [-0.152, 6.906, 22.852], [-6.689, 4.739, 22.862], [-6.706, 8.354, 22.862], [-0.161, 10.55, 22.856], [-3.794, 10.524, 22.856], [-1.605, 3.991, 22.861], [2.763, 9.087, 22.857], [-3.782, 6.892, 22.861], [-1.981, 8.715, 24.018], [0.218, 2.191, 24.033], [2.384, 6.527, 24.018], [-4.152, 4.371, 24.035], [-1.6, 11.276, 25.181], [0.59, 4.691, 25.232], [-2.351, 6.171, 25.217], [-4.506, 12.738, 25.178], [0.566, 8.333, 25.169], [-5.985, 6.164, 25.233], [-4.524, 9.08, 25.199], [-2.307, 2.59, 25.208]]}, "structure_relaxed_in_r2scan": {"lattice_angstrom": [[4.358, 8.716, 0.0], [-8.716, 4.358, 0.0], [2.552, -1.825, 42.691]], "species": ["Si", "Si", "Nb", "Si", "Nb", "Si", "Nb", "Si", "Nb", "Si", "Si", "Si", "Nb", "Nb", "Nb", "Nb", "Nb", "Nb", "Nb", "Nb", "Ga", "Al", "Sb", "Sb", "Al", "Sb", "Sb", "Sb", "Al", "Al", "Al", "Al", "Sb", "Sb", "Sb", "Sb", "Sb", "Ga", "Ga", "Ga", "Ga", "Ga", "Sb", "Sb", "Sb", "Sb", "Sb", "Al", "Al", "Al", "Al", "Al", "Sb", "Sb", "Sb", "Sb", "Sb", "Ga", "Ga", "Ga", "Ga", "Ga", "Sb", "Sb", "Sb", "Sb", "Sb", "Al", "Al", "Al", "Al", "Al", "Sb", "Sb", "Sb", "Sb", "Sb", "Ga", "Ga", "Ga", "Ga", "Ga", "Sb", "Sb", "Sb", "Sb", "Sb", "Al", "Al", "Al", "Al", "Al", "Sb", "Sb", "Sb", "Sb", "Sb", "Ga", "Ga", "Sb", "Sb", "Ga", "Ga", "Sb", "Sb", "Ga", "Ga", "Nb", "Nb", "Nb", "Nb", "Nb", "Nb", "Nb", "Nb", "Si", "Nb", "Si", "Si", "Si", "Nb", "Si", "Si", "Si", "Nb", "Nb", "Si", "Nb", "Nb", "Nb", "Nb", "Nb", "Nb", "Nb", "Nb", "Si", "Si", "Si", "Si", "Nb", "Nb", "Nb", "Nb", "Nb", "Nb", "Nb", "Nb", "Si", "Si", "Si", "Si", "Nb", "Nb", "Si", "Si", "Nb", "Nb", "Si", "Si", "Nb", "Nb", "Nb", "Nb", "Nb", "Nb", "Nb", "Nb", "Si", "Si", "Si", "Si", "Nb", "Nb", "Nb", "Nb", "Nb", "Nb", "Nb", "Nb"], "cartesian_positions_angstrom": [[-4.497, 2.347, -15.829], [2.542, 8.364, -15.826], [-0.168, 8.378, -15.832], [-6.706, 3.466, -15.802], [-4.524, 10.549, -15.829], [-2.887, 8.374, -15.802], [-6.694, 6.196, -15.764], [2.034, 4.573, -15.781], [-2.328, 4.005, -15.719], [-0.697, 1.846, -15.752], [-0.178, 5.68, -15.676], [-3.975, 6.17, -15.696], [-8.51, 4.306, -14.192], [-1.982, 10.125, -14.166], [-4.824, 4.271, -14.147], [0.277, 3.629, -14.119], [1.701, 6.672, -14.051], [-4.949, 8.086, -14.066], [-2.769, 1.459, -14.11], [-1.964, 6.626, -14.006], [-0.153, 8.383, -13.0], [-4.437, 10.658, -12.958], [-6.654, 5.836, -12.774], [-2.316, 4.066, -12.633], [-0.53, 11.078, -12.085], [1.821, 4.653, -11.99], [2.813, 8.648, -12.008], [-2.955, 8.6, -11.961], [-2.029, 6.345, -10.982], [-2.096, 2.24, -10.646], [-6.441, 6.877, -10.396], [2.28, 6.681, -10.301], [-0.064, 10.897, -9.374], [-4.145, 6.482, -9.204], [-4.011, 10.86, -9.328], [-0.073, 6.542, -9.166], [0.035, 2.174, -9.076], [-4.369, 4.318, -7.71], [-4.326, 8.759, -7.718], [0.0, -0.141, -7.683], [-0.009, 4.378, -7.616], [-0.03, 8.757, -7.7], [-6.537, 4.358, -6.152], [2.179, 4.358, -6.152], [2.179, 8.716, -6.152], [-2.179, 4.358, -6.152], [-2.179, 8.716, -6.152], [-2.179, 10.896, -4.608], [-6.537, 6.537, -4.608], [2.179, 6.537, -4.608], [-2.179, 2.179, -4.608], [-2.179, 6.537, -4.608], [-4.358, 2.179, -3.064], [-4.358, 6.537, -3.064], [-4.358, 10.896, -3.064], [0.0, 2.179, -3.064], [0.0, 6.537, -3.064], [-4.358, 4.358, -1.532], [-4.358, 8.716, -1.532], [0.0, 0.0, -1.532], [0.0, 4.358, -1.532], [0.0, 8.716, -1.532], [-6.537, 4.358, 0.0], [2.179, 4.358, 0.0], [2.179, 8.716, 0.0], [-2.179, 4.358, 0.0], [-2.179, 8.716, 0.0], [-2.179, 10.896, 1.544], [-6.537, 6.537, 1.544], [2.179, 6.537, 1.544], [-2.179, 2.179, 1.544], [-2.179, 6.537, 1.544], [-4.358, 2.179, 3.088], [-4.358, 6.537, 3.088], [-4.358, 10.896, 3.088], [0.0, 2.179, 3.088], [0.0, 6.537, 3.088], [-4.358, 4.358, 4.62], [-4.358, 8.716, 4.62], [0.0, 0.0, 4.62], [0.0, 4.358, 4.62], [0.0, 8.716, 4.62], [-6.537, 4.358, 6.152], [2.179, 4.358, 6.152], [2.179, 8.716, 6.152], [-2.179, 4.358, 6.152], [-2.179, 8.716, 6.152], [-2.263, 10.862, 7.69], [-6.564, 6.577, 7.823], [2.25, 6.542, 7.682], [-2.146, 2.136, 7.762], [-2.255, 6.553, 7.659], [-0.022, 7.191, 9.059], [-0.024, 10.136, 9.119], [-4.36, 11.064, 9.287], [-4.296, 6.106, 9.28], [-0.135, 2.666, 9.454], [-4.193, 8.594, 10.128], [-1.457, 4.227, 11.621], [-6.879, 4.233, 11.531], [-6.359, 8.002, 11.649], [-0.346, 6.583, 11.622], [0.381, 10.456, 11.721], [-2.124, 8.811, 12.259], [2.481, 6.752, 12.333], [-0.124, 1.937, 12.178], [-4.129, 4.497, 12.483], [-2.346, 2.626, 13.665], [-2.323, 6.187, 13.679], [0.599, 4.73, 13.665], [-6.03, 6.138, 13.71], [-4.589, 9.145, 13.716], [-1.556, 11.32, 13.714], [0.506, 8.361, 13.708], [-4.468, 12.802, 13.746], [-4.145, 7.084, 15.304], [-1.993, 8.726, 15.325], [-3.614, 10.908, 15.346], [2.395, 9.291, 15.324], [-0.338, 6.578, 15.358], [2.376, 6.56, 15.361], [-1.434, 4.365, 15.341], [0.18, 10.382, 15.377], [-6.369, 8.199, 15.375], [0.209, 2.2, 15.338], [-4.15, 4.373, 15.386], [-6.86, 4.395, 15.415], [-4.507, 9.099, 17.057], [-2.323, 2.58, 17.057], [-2.357, 6.2, 17.058], [-4.548, 12.734, 17.065], [0.573, 8.364, 17.064], [-5.966, 6.2, 17.079], [-1.613, 11.264, 17.083], [0.56, 4.74, 17.069], [2.387, 6.549, 18.244], [-4.149, 4.373, 18.257], [-1.973, 8.723, 18.241], [0.206, 2.189, 18.252], [2.754, 9.087, 19.437], [-3.782, 6.918, 19.425], [-6.699, 8.374, 19.423], [-0.164, 10.539, 19.429], [-3.792, 10.533, 19.43], [-1.609, 4.003, 19.425], [-0.157, 6.919, 19.424], [-6.688, 4.743, 19.432], [-4.177, 12.554, 21.134], [-2.003, 6.013, 21.134], [0.234, 4.896, 21.137], [-1.946, 11.437, 21.138], [2.388, 6.549, 21.138], [-4.154, 4.369, 21.135], [0.742, 8.701, 21.136], [-5.801, 6.52, 21.138], [-1.971, 8.726, 21.136], [0.205, 2.19, 21.135], [-4.688, 8.75, 21.136], [-2.502, 2.223, 21.134], [-0.155, 6.914, 22.834], [-6.693, 4.739, 22.851], [-6.701, 8.354, 22.851], [-0.157, 10.556, 22.839], [-3.794, 10.536, 22.843], [-1.608, 3.998, 22.846], [2.764, 9.1, 22.844], [-3.789, 6.897, 22.848], [-1.98, 8.718, 24.008], [0.212, 2.197, 24.03], [2.382, 6.541, 24.019], [-4.151, 4.374, 24.031], [-1.605, 11.27, 25.178], [0.592, 4.693, 25.241], [-2.344, 6.174, 25.22], [-4.504, 12.736, 25.182], [0.568, 8.361, 25.172], [-5.972, 6.196, 25.22], [-4.529, 9.086, 25.211], [-2.316, 2.573, 25.209]]}}], "notes_on_the_results": {"notes": ["the search could add or remove atoms at the chemical potentials given, as if from a reservoir, and the interface energy includes what that gained; had the two crystals been their only source, with pure elements left over or the alloy's proportions shifted, the same cells would give 1.17 J/m², or less if those elements reacted in turn", "along (001) this ordered alloy is a stack of pure planes, and the search tried only three of each face's four endings, so which parent compound's layer meets the contact, and a surplus of up to a plane, may come from that limit or from only a slight preference"]}, "run_times": ["structure search with the learned potential PET-MAD, 3 runs (78 to 179 atoms): 653 to 910 s each on 16 vCPUs (AMD EPYC).", "r²SCAN relaxation in our DFT code (179 atoms): 281 s on 16 vCPUs (AMD EPYC).", "r²SCAN single point in our DFT code (179 atoms): 697 s on 60 vCPUs (Intel Xeon)."]}